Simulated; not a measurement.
{"formula": "Nd3N2SeBr", "space_group": "Pnma", "property": "electric field gradients and quadrupole couplings", "method": {"name": "r²SCAN+rVV10", "program": "our DFT code", "known_error": "In our tests on 74 crystals, 83 quadrupole couplings of various elements lay typically 10% from the measured ones, and within 25% four times in five, though small ones can be far off."}, "notes": ["The gradients are for atoms at rest. Vzz is the tensor's principal value of largest size. A coupling is the size of eQVzz/h, for the isotope's tabulated quadrupole moment Q (Stone, IAEA, INDC(NDS)-0833, 2021). A site's number counts its element's sites in the structure's order.", "Any hyperfine field from the 4f moments of Nd is left out.", "The remaining notes are on the crystal's structure and ground state.", "Nd is calculated as trivalent, with its 4f electrons held in the core, so their moment and levels are left out. Its PAW file is pslibrary's, regenerated with an added f projector that was set by agreement with VASP.", "The gap in r²SCAN+rVV10 is typically 20 to 30% too narrow, by our tests."], "values": {"sites": {"Nd1": {"Vzz_1e21_V_per_m2": null}, "Nd2": {"Vzz_1e21_V_per_m2": null}, "Nd3": {"Vzz_1e21_V_per_m2": null}, "N1": {"Vzz_1e21_V_per_m2": -1.15, "asymmetry": 0.56, "isotope": "14N", "quadrupole_coupling_size_MHz": 0.569, "highest_NQR_line_MHz": 0.507}, "N2": {"Vzz_1e21_V_per_m2": -2.39, "asymmetry": 0.36, "isotope": "14N", "quadrupole_coupling_size_MHz": 1.18, "highest_NQR_line_MHz": 0.993}, "Se": {"Vzz_1e21_V_per_m2": 3.21, "asymmetry": 0.74}, "Br": {"Vzz_1e21_V_per_m2": -4.92, "asymmetry": 0.35, "Vzz_axis": "at 89° to its shortest bond (to Nd)", "isotope": "79Br", "quadrupole_coupling_size_MHz": 36.7, "highest_NQR_line_MHz": 18.7}}}, "structure": {"cell": {"a": 13.19, "b": 4.099, "c": 12.599}, "sites": [["Nd", "4c", 0.0225, 0.25, 0.1151], ["Nd", "4c", 0.1981, 0.25, 0.8445], ["Nd", "4c", 0.4108, 0.25, 0.1101], ["N", "4c", 0.0528, 0.25, 0.9331], ["N", "4c", 0.3567, 0.25, 0.2721], ["Se", "4c", 0.4352, 0.25, 0.8539], ["Br", "4c", 0.257, 0.25, 0.5593]], "relaxed_in": "r²SCAN+rVV10", "starting_structure": "a calculated one from the Materials Project"}, "ground_state": {"method": "r²SCAN+rVV10", "program": "our DFT code", "energy_above_hull_meV_per_atom": 98, "magnetic_order_without_4f_moments": "none"}, "notes_on_the_results": {"notes": ["In 10²¹ V/m², Vzz comes out as +21.5 (asymmetry 0.01) at Nd1, +21.8 (asymmetry 0.15) at Nd2 and −17.8 (asymmetry 0.13) at Nd3. That isn't given as a value, since the 4f electrons are frozen as a round shell, which leaves out their own gradient.", "By Löwdin's projections, Br's p orbital along the axis of Vzz holds 1.84 electrons, and the two across it 1.78 each on average. These counts move charge from anions to cations, so they compare only between sites with like neighbours, and to about 0.03 electron. In our tests an imbalance of under 0.2 electron followed the gradient poorly."]}, "run_times": {"this_property": ["Our DFT code, r²SCAN+rVV10 single point with electric field gradients (28 atoms, 81 k-points): 24 s on 16 vCPUs (AMD EPYC).", "Our DFT code, r²SCAN+rVV10 single point (28 atoms, 81 k-points): 38 s on 16 vCPUs (AMD EPYC).", "Together these used 17 vCPU-minutes."]}}